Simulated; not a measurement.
{"material": "amorphous Ta₀.₈Sr₀.₂O₂.₂ on GaN", "family": "amorphous insulators on GaN and silicon carbide", "design": {"channel": "GaN", "host": "Ta", "guest": "Sr", "share": 0.2, "nitrogen": 0}, "what": "band alignment of amorphous Ta₀.₈Sr₀.₂O₂.₂ on GaN(0001)", "method": "The line-up is the mean of 10 stacks in r²SCAN, and the insulator's edges are the median of 6 vibrating cells in dielectric-dependent PBE0. All were quenched with the learned potential PET-MAD. The channel's edges are HSE06's, with spin–orbit coupling. The code is our DFT code, but for the channel's lattice and spin–orbit shift and the permittivity, which are VASP's. The interfaces are abrupt, with no interlayer. A stack has a gap if r²SCAN gives it over 0.3 eV at its one k-point. The others are averaged in, and the barriers are unsound if they are the majority. The optical permittivity is from r²SCAN in VASP.", "check_against_measurements": {"summary": "Barriers for holes were compared with 18 photoemission values from three groups, mostly of simple oxides on GaN. A change of insulator within one group's values was 0.63 eV off, against 1.03 eV for predicting no change, but among the metal oxides alone it was hardly better than predicting no change. Barriers for electrons failed the same check (1.6 eV off, no better than no change), and oxynitrides, the interface's own dipole and the other properties are unchecked.", "properties": {"barrier for holes": {"bar": "missed, with an error in a change of 0.63 eV, where 0.5 was allowed and predicting no change gives 1.03", "least_change_taken_as_resolved": "0.65 eV"}}, "failed": {"barrier for electrons": "an error in a change of 1.63 eV, against a bar of 0.50 and 1.60 for predicting no change"}}, "known_limit": "Against 12 measured cases on GaN and SiC, ten of this method's conduction edges were within about 0.8 eV, as often high as low. MgO's was about 3 eV too low, and that of an oxide of Al and Ti 1.5 eV too high. So a change in the barrier for electrons between insulators was no better than predicting none.", "caveats": ["By our own rule, a cell is partly crystallised if its cations' strongest Bragg peak is over half a perfect crystal's. Glassy ones have 0.15 to 0.4 of it, and some lie between.", "The hybrid's gaps of these glasses can miss those of real films by about 2 eV either way. Silica's is 9.9 eV against a measured 8.9 (Afanas'ev and Stesmans, 2000), and MgO's barriers on GaN are 2.3 eV for holes and 0.1 for electrons, against a measured 1.2 and 2.8 (Supardan and colleagues, 2019)."], "against_photoemission": "This very pair wasn't compared. In the check's Ta₂O₅ on GaN, the insulator's conduction edge over the channel's valence edge is 0.78 eV above one group's measured value, and the barrier for holes is 0.44 eV above one group's measured value. This design may miss by another amount.", "percent_of_stacks_with_a_gap": 100.0, "channel_gap_ev": 3.154, "values": {"electron_barrier_ev": 1.695, "hole_barrier_ev": 1.052, "insulator_gap_ev": 5.901, "density_g_cm3": 6.526, "optical_permittivity": 3.639}, "standard_errors_of_sampling": {"electron_barrier_ev": 0.101, "hole_barrier_ev": 0.112, "insulator_gap_ev": 0.14, "density_g_cm3": 0.124, "optical_permittivity": 0.095}, "partly_crystallised_but_counted_with_the_rest": {"stacks": "1 of 10", "cells_of_the_glass": "0 of 6"}, "definitions": "The barrier for holes is the channel's valence edge less the insulator's, and that for electrons is the insulator's conduction edge less the channel's. By our own rule, the glass's valence edge passes over one filled level for every 20 anions, which in oxides usually puts it 0.2 to 0.7 eV under the highest, and with nitrogen can put it further. Its conduction edge passes over up to as many empty levels that are spread over fewer than ten atoms.", "run_times": ["r²SCAN and HSE06 on the channel's crystal in our DFT code (4 atoms): 11 s on 16 vCPUs (Intel Xeon).", "melt, quench and vibrations of the glass with PET-MAD, 6 runs (96 atoms): 1,939 to 2,238 s each on 4 vCPUs (AMD EPYC).", "r²SCAN relaxation of the glass in our DFT code, 6 runs (96 atoms): 175 to 608 s each on 16 vCPUs (AMD EPYC, Intel Xeon).", "levels of the glass in our DFT code, once with HSE06 and twice with dielectric-dependent PBE0, 6 runs (96 atoms): 215 to 542 s each on 16 vCPUs (AMD EPYC, Intel Xeon).", "melt and quench of the insulator on the channel with PET-MAD, 10 runs (273 atoms): 1,073 to 4,986 s each on 16 vCPUs (AMD EPYC).", "r²SCAN relaxation of the stack in our DFT code, 10 runs (363 atoms): 387 to 642 s each on 16 vCPUs (AMD EPYC, Intel Xeon)."]}